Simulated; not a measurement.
{"series": "F between two crystals of Rh(111)", "what_changes": "its amount", "about": "These values are gathered from the members' own records, and the series may have further members that aren't given here. A pair of members is compared in the methods that have both. The methods disagree on it if two put it in opposite orders, each by more than any stated margin, and it's otherwise too close to tell if one is within that margin. Signs are counted likewise. A percentage is null where the mean size is within the margin. Agreement between methods doesn't show that they're right.", "quantities": [{"quantity": "the specific resistance at 300 K, in fΩ m²", "methods_and_checks": ["Landauer transmission at zero bias between perfect leads, by plane-wave DFT, with every method on one structure. The value is 1/G − (1/G₁ + 1/G₂)/2, where G₁ and G₂ are the ballistic conductances of the two leads alone. A join with foreign atoms is in the lowest form that was found with the conductors' faces free to rearrange, and not as a process would leave it. Leads of one conductor are aligned or twinned, so their clean join has no ordinary grain boundary and little or no resistance, whereas two conductors' has its own. Its values can differ twofold between nearly tied forms, or between repeats. This method missed its lab check. On sharp joins of 27 pairs of elemental metals, the main method differed from the resistances measured in cold, mostly sputtered multilayers by a factor of 1.8 on average, with 16 too high, and several off by over threefold. A magnet counted by a quarter of the sum of its two spins' resistances. Without the 4 pairs that mix most in those samples the mean factor was 1.6. Where two pairs' measurements differ by over 75%, it ordered them rightly 83% of the time. Through a layer of h-BN it was many orders of magnitude under the one measurement, whose transferred sheet may not have been in clean contact. We found no usable measurement for a conducting liner, a residue or a compound's join."], "members": [{"member": "about 3 F atoms per nm²", "note": "It has 3.6 per nm². From the bottom up, the repeat's layers of atoms around the F are 9 Rh / 9 Rh / 8 Rh + 2 F (over 0.8 Å) / 9 Rh / 9 Rh, with 2.2, 2.3, 2.3 and 2.2 Å between their mean heights. The plane there that the fewest bonds between the leads' atoms cross has 84% as many as in the lower crystal, counting a bond as fading from 2.77 to 3.09 Å. r²SCAN's resistance is with spin, and with moments of up to 0.3 μB at or near the join. Without spin the same structure has 0.171 fΩ m² (within 1%). PBEsol and LDA lost those moments, which may be an artefact of r²SCAN, so the value without spin is the one to compare across methods. In PBEsol and LDA: some or all of the moments that the run started with faded. The largest moment between the leads is 0.3 μB in r²SCAN, 0.0 μB in PBEsol and 0.0 μB in LDA. Other forms, in r²SCAN: 0.276 (0.08 J/m² higher, and with no moments) and 0.23 (0.09 J/m² higher).", "r²SCAN": 0.17, "PBEsol": 0.167, "LDA": 0.166}, {"member": "about 7.5 F atoms per nm²", "note": "It has 7.1 per nm². From the bottom up, the repeat's layers of atoms around the F are 9 Rh / 9 Rh / 6 Rh + 4 F / 9 Rh / 9 Rh, with 2.2, 2.2, 2.3 and 2.2 Å between their mean heights. The plane there that the fewest bonds between the leads' atoms cross has 56% as many as in the lower crystal, counting a bond as fading from 2.77 to 3.09 Å. Other forms, in r²SCAN: 0.568 (0.00 J/m² higher, and with moments of up to 0.7 μB) and 0.619 (0.01 J/m² higher, and with moments of up to 0.7 μB).", "r²SCAN": 0.409, "PBEsol": 0.397, "LAK": 0.41}, {"member": "about 12 F atoms per nm²", "note": "It has 12.4 per nm². From the bottom up, the repeat's layers of atoms around the F are 9 Rh / 9 Rh / 6 F + 3 Rh / 1 F / 9 Rh / 9 Rh, with 2.2, 2.2, 1.0, 1.3 and 2.2 Å between their mean heights. The plane there that the fewest bonds between the leads' atoms cross has 22% as many as in the lower crystal, counting a bond as fading from 2.77 to 3.09 Å. Other forms, in r²SCAN: 1.21 (0.02 J/m² higher) and 1.11 (0.02 J/m² higher).", "r²SCAN": 1.04, "PBEsol": 0.924, "LAK": 1.09}], "agreement": {"margin": 0.02, "all methods": {"on_each_member's_sign": {"agree": 3, "disagree": 0}, "on_each_pair's_order": {"agree": 3, "disagree": 0}}, "PBEsol against r²SCAN": {"on_each_member's_sign": {"agree": 3, "disagree": 0}, "on_each_pair's_order": {"agree": 3, "disagree": 0}, "mean_difference": -0.0437, "mean_absolute_difference_as_percent_of_the_mean_size": 8.1, "mean_absolute_difference_in_changes_between_members_as_percent_of_their_mean_size": 13.0}, "LAK against r²SCAN": {"on_each_member's_sign": {"agree": 2, "disagree": 0}, "on_each_pair's_order": {"agree": 1, "disagree": 0}, "mean_difference": 0.0255, "mean_absolute_difference_as_percent_of_the_mean_size": 3.5, "mean_absolute_difference_in_changes_between_members_as_percent_of_their_mean_size": 7.8}}}, {"quantity": "the least work of separation that was found, with the foreign atoms free to take either face, in J/m²", "methods_and_checks": ["Plane-wave DFT, at 0 K, with the other methods as single points. A join with foreign atoms is in the lowest form that was found with the conductors' faces free to rearrange, and not as a process would leave it. Leads of one conductor are aligned or twinned, so their clean join has no ordinary grain boundary and little or no resistance, whereas two conductors' has its own. Its values can differ twofold between nearly tied forms, or between repeats. The work of separation is the least that was found for a cut at the join, with the foreign atoms free to take any place on either face, so a fast crack may need more. The leads' atoms only relax after each such move, though that can rebuild a face. None comes from or goes to the bulk on parting, so the faces keep any vacancies of the join. Works of adhesion missed our lab check, on 12 similar pairs, nearly all with Cu. Clean cells at 0 K differed from the measurements, most of which were made hot, by 99% of their size on average (10 too high)."], "members": [{"member": "about 3 F atoms per nm²", "note": "It has 3.6 per nm². From the bottom up, the repeat's layers of atoms around the F are 9 Rh / 9 Rh / 8 Rh + 2 F (over 0.8 Å) / 9 Rh / 9 Rh, with 2.2, 2.3, 2.3 and 2.2 Å between their mean heights. The plane there that the fewest bonds between the leads' atoms cross has 84% as many as in the lower crystal, counting a bond as fading from 2.77 to 3.09 Å.", "r²SCAN": 2.95, "PBEsol": 3.23, "RPBE": 2.1}, {"member": "about 7.5 F atoms per nm²", "note": "It has 7.1 per nm². From the bottom up, the repeat's layers of atoms around the F are 9 Rh / 9 Rh / 6 Rh + 4 F / 9 Rh / 9 Rh, with 2.2, 2.2, 2.3 and 2.2 Å between their mean heights. The plane there that the fewest bonds between the leads' atoms cross has 56% as many as in the lower crystal, counting a bond as fading from 2.77 to 3.09 Å.", "r²SCAN": 2.29, "PBEsol": 2.48, "RPBE": 1.4}, {"member": "about 12 F atoms per nm²", "note": "It has 12.4 per nm². From the bottom up, the repeat's layers of atoms around the F are 9 Rh / 9 Rh / 6 F + 3 Rh / 1 F / 9 Rh / 9 Rh, with 2.2, 2.2, 1.0, 1.3 and 2.2 Å between their mean heights. The plane there that the fewest bonds between the leads' atoms cross has 22% as many as in the lower crystal, counting a bond as fading from 2.77 to 3.09 Å.", "r²SCAN": 1.45, "PBEsol": 1.41, "RPBE": 0.7}], "agreement": {"margin": 0.05, "all methods": {"on_each_member's_sign": {"agree": 3, "disagree": 0}, "on_each_pair's_order": {"agree": 3, "disagree": 0}}, "PBEsol against r²SCAN": {"on_each_member's_sign": {"agree": 3, "disagree": 0}, "on_each_pair's_order": {"agree": 3, "disagree": 0}, "mean_difference": 0.143, "mean_absolute_difference_as_percent_of_the_mean_size": 7.6, "mean_absolute_difference_in_changes_between_members_as_percent_of_their_mean_size": 21.3}, "RPBE against r²SCAN": {"on_each_member's_sign": {"agree": 3, "disagree": 0}, "on_each_pair's_order": {"agree": 3, "disagree": 0}, "mean_difference": -0.83, "mean_absolute_difference_as_percent_of_the_mean_size": 37.2, "mean_absolute_difference_in_changes_between_members_as_percent_of_their_mean_size": 9.3}}}]}